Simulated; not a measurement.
{"formula": "RbMnCl3", "space_group": "P6_3/mmc", "property": "electronic permittivity and Born charges", "method": {"name": "HSE06 perturbation theory, with the ions held, on the structure from r²SCAN+U+rVV10 (U = 1.7 eV on Mn), in its magnetic order", "program": "dft", "known_error": "In our tests of HSE06 on 15 magnetic insulators, beside four in which it gave no value or didn't finish, the electronic permittivity was typically 6% from the measured one, and no crystal's mean error was much over 10%, except in two compounds of Eu, whose values were 20 and 51% too high."}, "notes": ["The indices and the reflectance, at normal incidence, hold well below the gap and above the vibrations, and the polarisability is by Clausius and Mossotti's relation. A single permittivity is a mean over directions, and the single index and the reflectance follow from the mean electronic permittivity. The principal indices are listed lowest first, and the birefringence is their spread.", "Tensors have x along a and y in the plane of a and b, and a Born tensor is that of the atom at its site's listed position, with a row for each direction of the field. An element's sites are numbered in the structure's order.", "The structure's stability wasn't tested in HSE06.", "The remaining notes are on the crystal's structure and ground state.", "In our tests on five chlorides and bromides, the gap in r²SCAN with a U was up to 1.5 eV too narrow.", "r²SCAN+U+rVV10 can choose the wrong magnetic order, or give one to a crystal that really has none."], "caution": "Some of these results are doubtful; see the notes after them.", "values": {"electronic_permittivity": 2.93, "refractive_index": 1.71, "principal_refractive_indices": [1.707, 1.707, 1.725], "birefringence": 0.018, "reflectance_below_the_gap": 0.069, "electronic_polarisability_Å3_per_formula_unit": 12.1, "electronic_permittivity_tensor": [[2.91, 0, 0], [0, 2.91, 0], [0, 0, 2.98]], "born_charges_e": [{"site": "Rb1", "mean": 1.28, "tensor": [[1.28, 0, 0], [0, 1.28, 0], [0, 0, 1.26]]}, {"site": "Rb2", "mean": 1.3, "tensor": [[1.32, 0, 0], [0, 1.32, 0], [0, 0, 1.27]]}, {"site": "Mn1", "mean": 2.62, "tensor": [[2.64, 0, 0], [0, 2.64, 0], [0, 0, 2.59]]}, {"site": "Mn2", "mean": 2.38, "tensor": [[2.25, 0, 0], [0, 2.25, 0], [0, 0, 2.64]]}, {"site": "Cl1", "mean": -1.2, "tensor": [[-0.85, 0, 0], [0, -1.37, 0], [0, 0, -1.37]]}, {"site": "Cl2", "mean": -1.28, "tensor": [[-0.84, 0, 0], [0, -1.74, -0.64], [0, -0.6, -1.26]]}]}, "measured": ["Measured: refractive index 1.6923 (hexagonal, at 579.1 nm, in the basal plane).", "Measured: refractive index 1.7062 (hexagonal, at 579.1 nm, along c)."], "structure": {"cell": {"a": 7.115, "c": 17.742}, "sites": [["Rb", "2b", 0, 0, 0.25], ["Rb", "4f", "1/3", "2/3", 0.086], ["Mn", "2a", 0, 0, 0], ["Mn", "4f", "1/3", "2/3", 0.6614], ["Cl", "6h", 0.5042, 0.0084, 0.25], ["Cl", "12k", 0.1659, 0.3318, 0.5821]], "relaxed_in": "r²SCAN+U+rVV10 (U = 1.7 eV on Mn)", "starting_structure": "a calculated one from the Materials Project"}, "ground_state": {"method": "r²SCAN+U+rVV10", "program": "dft", "energy_above_hull_meV_per_atom": 0, "magnetic_order": "antiferromagnetic"}, "notes_on_the_results": {"notes": ["Those differ slightly, which adds to the error of any difference between the runs, and can by itself fail a check.", "The field's k-mesh was a little too coarse. So HSE06's response is corrected by half of the change that PBEsol+U shows from that mesh to a converged one, since HSE06's electronic permittivity changed by about that share in our tests. Uncorrected, the mean electronic permittivity is 2.92."]}, "run_times": {"this_property": ["HSE06 single point (30 atoms, 4 k-points, spin-polarised): 17 s on 16 vCPUs (AMD EPYC).", "HSE06 DFPT permittivity and Born charges with their ground state (30 atoms, 4 k-points, spin-polarised): 13 min on 32 vCPUs (Intel Xeon).", "PBEsol+U single point (30 atoms, 32 k-points, spin-polarised): 27 s on 4 vCPUs (AMD EPYC).", "PBEsol+U single point (30 atoms, 81 k-points, spin-polarised): 15 s on 16 vCPUs (AMD EPYC).", "PBEsol+U single point with band energies, 2 runs (30 atoms, 81 k-points, spin-polarised): 30 s (bands at 34 k-points) and 89 s (bands at 39 k-points) on 16 vCPUs.", "PBEsol+U DFPT permittivity and Born charges with their ground state (30 atoms, 4 k-points, spin-polarised): 72 s on 16 vCPUs (AMD EPYC).", "PBEsol+U DFPT permittivity and Born charges with their ground state (30 atoms, 32 k-points, further k-points of its own for the field's response, spin-polarised): 1.8 min on 16 vCPUs (AMD EPYC).", "Together these used 8.4 vCPU-hours."]}}